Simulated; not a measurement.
{"formula": "Sr2PdZnN", "space_group": "P2_1/m", "property": "relaxed structure and formation energy", "method": {"name": "r²SCAN", "program": "dft", "known_error": "On compounds other than oxides and halides in our tests, it missed measured formation enthalpies by 0.06 eV per atom and volumes by 1.6% on average. Its competing phases and elements may have used any of our builds. Put on one zero, their energies agreed within 0.13 meV per atom in nine of ten, but about one magnetic run in fifty ended in another state."}, "notes": ["A learned potential took the relaxation's first steps, and DFT finished it. No distortion of lower symmetry was looked for, except any that an order of spins or orbitals brings, so the crystal may be unstable against one.", "The hull is built from a list of measured and predicted phases of these elements, in the same method. Most of those were relaxed by a learned potential and then loosely by DFT, which in a few left the potential's cell as it was.", "In our tests the cohesive energies of 22 transition metals missed by 0.4 eV per atom on average, and a compound carries its elements' errors in proportion.", "The states at the Fermi level are averaged over about 0.1 eV.", "A label such as Sr1 counts that element's sites, in the structure's order.", "Our list of phases has no other structure of this formula, so none was compared."], "structure": {"cell": {"a": 6.85, "b": 4.013, "c": 8.657, "beta": 109.02}, "sites": [["Sr", "2e", 0.177, 0.25, 0.3732], ["Sr", "2e", 0.2055, 0.25, 0.9683], ["Pd", "2e", 0.6923, 0.25, 0.3063], ["Zn", "2e", 0.5275, 0.25, 0.7432], ["N", "2e", 0.8217, 0.25, 0.8288]], "relaxed_in": "r²SCAN", "before_relaxation": {"source": "a calculated one from the Alexandria database", "space_group": "P2_1/m", "cell": {"a": 6.974, "b": 4.025, "c": 8.712, "beta": 108.86}, "sites": [["Sr", "2e", 0.1783, 0.25, 0.3746], ["Sr", "2e", 0.2028, 0.25, 0.9665], ["Pd", "2e", 0.6954, 0.25, 0.3063], ["Zn", "2e", 0.5299, 0.25, 0.7453], ["N", "2e", 0.8231, 0.25, 0.8294]]}}, "values": {"formation_energy_eV_per_atom": -0.602, "energy_above_hull_meV_per_atom": 72, "cohesive_energy_eV_per_atom": 3.39, "band_gap_eV": 0.0, "states_at_fermi_level_per_eV_per_atom": 0.42, "unenhanced_sommerfeld_coefficient_mJ_per_K2_per_mol_of_atoms": 1.0, "density_g_per_cm3": 5.33, "volume_Å3_per_atom": 22.5, "magnetic_order": "none", "dimensions_of_bonding": 3, "is_polar": false, "nearest_neighbours_Å": {"Zn–N": 1.91, "Pd–Zn": 2.46, "Sr–N": 2.51}, "neighbours": {"Sr1": "2 N at 2.66 Å (98° apart), 3 Pd (1 at 3.18 and 2 at 3.30 Å) and 3 Zn (2 at 3.24 and 1 at 3.32 Å)", "Sr2": "3 N (1 at 2.51 and 2 at 2.71 Å), 3 Zn (2 at 3.26 and 1 at 3.39 Å) and 2 Pd at 3.35 Å", "Pd": "2 Zn at 2.46 Å (109° apart) and 5 Sr (1 at 3.18, 2 at 3.30 and 2 at 3.35 Å)", "Zn": "1 N at 1.91 Å, 2 Pd at 2.46 Å and 6 Sr at 3.24 to 3.39 Å", "N": "1 Zn at 1.91 Å and 5 Sr (1 at 2.51, 2 at 2.66 and 2 at 2.71 Å) [NZnSr₅ octahedron, angles 83 to 98°]"}, "shortest_distances_of_other_pairs_Å": {"Sr–Sr": 3.57}, "lowest_mixture_of_other_formulas": [{"formula": "Sr2N", "space_group": "R-3m", "share_of_atoms": 0.382, "formation_energy_eV_per_atom": -0.683, "structure_is_from": "the Materials Project"}, {"formula": "SrPd3Zn2", "space_group": "P6/mmm", "share_of_atoms": 0.327, "formation_energy_eV_per_atom": -0.676, "structure_is_from": "Alexandria"}, {"formula": "Sr2ZnN2", "space_group": "I4/mmm", "share_of_atoms": 0.182, "formation_energy_eV_per_atom": -0.725, "structure_is_from": "the Materials Project"}, {"formula": "SrPd2Zn3", "space_group": "P6/mmm", "share_of_atoms": 0.109, "formation_energy_eV_per_atom": -0.558, "structure_is_from": "OQMD"}], "energy_above_that_mixture_meV_per_atom": 72}, "notes_on_the_results": {"notes": ["Through its 2 N, Sr1 shares an edge with 1 Sr, and corners with 6 Sr (Sr–N–Sr 95 to 176°). Through its 3 N, Sr2 shares edges with 3 Sr, and corners with 6 Sr (Sr–N–Sr 95 to 176°). That count leaves out Pd and Zn.", "The formation energy is relative to fcc Sr (ferromagnetic in r²SCAN, unlike the real metal; the moments lower that metal by about 8 meV per Sr atom), fcc Pd (ferromagnetic in r²SCAN, unlike the real metal; the moments lower that metal by about 10 meV per Pd atom), hcp Zn and N₂ molecules.", "No lower state came from starting with parallel spins. The first, coarse run had moments, which died in the relaxation."]}, "run_times": {"relaxation_and_ground_state": ["The learned potential PET-MAD, first guess at the structure, which DFT may not use (10 atoms): 13 s on 4 vCPUs (AMD EPYC).", "r²SCAN single point, 2 runs (10 atoms): 18 s (144 k-points, light settings) and 24 s (48 k-points, spin-polarised) on 4 vCPUs (AMD EPYC).", "r²SCAN single point, 3 runs (10 atoms): from 10 s (144 k-points, spin-polarised, light settings) to 14 s (384 k-points) on 16 vCPUs (AMD EPYC), summing to 36 s.", "r²SCAN relaxation, 3 runs (10 atoms): from 23 s (384 k-points, 7 steps) to 25 s (168 k-points, spin-polarised, 6 steps) on 16 vCPUs (AMD EPYC), summing to 72 s.", "r²SCAN single point with band energies (10 atoms, 200 k-points, bands at 306 k-points): 13 s on 16 vCPUs (AMD EPYC).", "Together these used 36 vCPU-minutes."]}}